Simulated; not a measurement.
{"material": "Hf0.5Zr0.5O2 with La on 6.25% of the cation sites and compensating vacancies on 1.56% of the O sites, as a (001) film at 0% biaxial strain", "series": ["Hf0.5Zr0.5O2 with 2 X on cation sites and 1 anion vacancy, in a cell of 32 formula units, as a (001) film at 0% strain: the element X changes", "Fluorite oxides with 2 La on cation sites and 1 anion vacancy, in a cell of 32 formula units, as a (001) film at 0% strain: the host changes", "Hf0.5Zr0.5O2 with 2n La on cation sites and n anion vacancies, in a cell of 32 formula units, as a (001) film at 0% strain: the number n changes", "Hf0.5Zr0.5O2 with 2 La on cation sites and 1 anion vacancy, in a cell of 32 formula units, as a (001) film: the strain changes"], "method": "Plane-wave PAW DFT in our DFT code, with static nuclei, in a neutral periodic cell of 32 formula units, Hf15Zr15La2O63. Structures were searched with the learned potential PET-MAD, which also proposed the steps, and relaxed on r²SCAN+rVV10's forces at the k-point (¼, ¼, ¼). Values in r²SCAN, PBEsol and LDA are each relaxed again in that functional, on its own lattice, and HSE06's are single points on the r²SCAN+rVV10 structures. Energies, gaps and charges are taken on four k-points that include Γ, after a search for lower electronic states, which also tries spin in the main method, and in the others if the gap is narrow. A gap is between the last filled and the first empty level there, a defect's included. The smooth cutoff is centred at 570 eV, or 510 eV in HSE06. The film is a bulk cell with no surfaces, whose plane is held at this strain from the same composition's stress-free polar phase (positive is tensile). It can stretch and shear out of that plane. The polar phase's long axis is a, its polar and spacer layers alternate along b, and its polar axis is c. Space groups are those of the pure oxides. Each phase was tested for a plateau by relaxing its atoms further, towards 0.001 eV/Å, and then its cell if they moved, and any fall of over 0.5 meV per formula unit was kept. The cations are in one fixed quasi-random arrangement. Coordinations are Hoppe's effective ones, with their weighted bond lengths. PET-MAD tried each compensating vacancy or guest anion on each site in turn, separately in each stress-free phase. The search for the tetragonal phase leans against forms in which Hf and Zr lose their eighth bond, and of two searches for a sevenfold phase, one that keeps it whole is preferred to one that half collapses. Each rival phase is clamped to the same plane, in the lowest of the orientations that fit it best. The polar phase has the film's named orientation, and is listed again in its own lowest one, which is the fair match for its rivals. Lattices are in the first one's axes. The orientations that are tried follow the pure phase's shape and symmetry, so with dopants or vacancies an untried one can lie lower. The other methods keep the main one's orientations, which needn't be their lowest, as the functionals differ in how far they favour a denser one. A phase that wasn't found may last in an orientation that fits less well. Two cells' levels are lined up by the mean electrostatic potential at their O atoms. There is no vibrational, surface or interface energy.", "known_errors": ["The checks against measurements give mean differences, for r²SCAN+rVV10 unless another method is named. Our marks were set beforehand. A value's is in brackets, and changes between compositions or stresses have to be within 50% of their size, with 80% going the right way.", "The polar phase's lattice constants, against measured ones of HfO2 with Ce, Y or Zr and of ZrO2: 0.6% off on 16 values (mark 1%). This met our marks.", "The HSE06 gap, against a film of Hf0.5Zr0.5O2: 6% too high on 1 value (mark 10%). This met our marks.", "The tetragonal phase's energy over the monoclinic's at 0 K, against the heats of that change in hot HfO2 and ZrO2: 28% too high on 2 values (mark 30%); the change is 98% off. This missed our marks.", "Whether the dopants with which one lab found a high remanent polarisation (Y, La, Sr, Ba, Nd, Sm and Er) favour polar over monoclinic HfO2, at 6.25%, more than those with a low one (Al, Ga, In, Mg, Co and Ni): 42 of 42 pairs go the right way. This met our marks. The order within either group wasn't tested.", "Which way HfO2's phases move with more Y, Sr, Ba, Mg or Ce, against experiment: 5 of 6 go the right way. This met our marks. The wrong one is Mg's.", "Other dopants weren't checked, nor the effects of vacancies or strain.", "VASP's r²SCAN+rVV10 differs by 6% on 23 energies (of 36 meV per formula unit on average).", "In undoped crystals, on 33 energies (of 47 meV per formula unit on average), the differences from the RPA are 6% for r²SCAN+rVV10, 33% for r²SCAN, 13% for PBEsol, 35% for LDA and 50% for HSE06.", "A doped cell's stress-free phases are searched twice, the second time harder. So a lower form may remain.", "Another quasi-random arrangement of the dopants changed 84 energies between phases by 24% on average, and 28 meV per formula unit at most."], "energy_over_the_polar_phase_meV_per_formula_unit": {"monoclinic (P2₁/c)": {"r²SCAN+rVV10": -8.3, "r²SCAN": -20.3, "PBEsol": -23.4, "LDA": -12.6, "HSE06": -27.1, "methods_agree_on_the_sign": "yes"}, "antipolar orthorhombic (Pbca)": {"r²SCAN+rVV10": -8.6, "r²SCAN": -4.7, "PBEsol": -6.2, "LDA": -8.4, "HSE06": -3.0, "methods_agree_on_the_sign": "yes"}, "best-oriented polar": {"r²SCAN+rVV10": 0.0, "r²SCAN": 0.0, "PBEsol": 0.0, "LDA": 0.0, "HSE06": 0.0, "methods_agree_on_the_sign": "too close to tell"}}, "lowest_of_these": {"r²SCAN+rVV10": "antipolar or monoclinic (within 2 meV)", "r²SCAN": "monoclinic", "PBEsol": "monoclinic", "LDA": "monoclinic", "HSE06": "monoclinic"}, "changes": {"from": "Hf0.5Zr0.5O2 with La on 6.25% of the cation sites and compensating vacancies on 1.56% of the O sites, stress-free", "the monoclinic (P2₁/c) phase's energy over that of the polar phase in the film's named orientation, in meV per formula unit": {"r²SCAN+rVV10": 3.2, "r²SCAN": 5.8, "PBEsol": 4.6, "LDA": 3.4, "HSE06": 7.8, "methods_agree_on_the_sign": "yes"}, "the antipolar orthorhombic (Pbca) phase's energy over that of the polar phase in the film's named orientation, in meV per formula unit": {"r²SCAN+rVV10": 1.0, "r²SCAN": 1.3, "PBEsol": 0.9, "LDA": 0.8, "HSE06": 0.3, "methods_agree_on_the_sign": "too close to tell"}, "the polar phase's gap, in eV": {"r²SCAN+rVV10": 0.0, "r²SCAN": 0.0, "PBEsol": -0.01, "LDA": 0.0, "HSE06": -0.01, "methods_agree_on_the_sign": "too close to tell"}, "the polar phase's last filled and first empty levels, in eV": {"HSE06": [0.0, 0.0]}}, "phases": {"polar orthorhombic (Pca2₁)": {"search": "PET-MAD relaxed 17 starts, of which 17 kept this phase, and r²SCAN+rVV10 refined 1.", "r²SCAN+rVV10": {"a_b_c_A": [5.281, 5.066, 5.109], "angles_deg": [89.7, 90.0, 90.0], "volume_per_cation_site_A3": 34.17, "by_element": {"La": {"coordination": 6.5, "bond_A": 2.393, "bader_charge_e": 2.14}, "Hf": {"coordination": 6.7, "bond_A": 2.133, "bader_charge_e": 2.73}, "Zr": {"coordination": 6.5, "bond_A": 2.141, "bader_charge_e": 2.68}, "O": {"coordination": 3.3, "bond_A": 2.141, "bader_charge_e": -1.36}}, "mean_anion_shifts_from_fluorite_A": {"tetragonal_along_a": 0.351, "polar_along_c": 0.277, "antipolar_along_c": 0.276}, "mean_stress_in_the_plane_GPa": 0.0, "rms_shift_from_the_pure_phase_A": 0.13}, "r²SCAN": {"a_b_c_A": [5.298, 5.078, 5.124], "angles_deg": [89.7, 90.0, 90.0]}, "PBEsol": {"a_b_c_A": [5.271, 5.06, 5.102], "angles_deg": [89.7, 90.0, 90.0]}, "LDA": {"a_b_c_A": [5.225, 5.022, 5.059], "angles_deg": [89.7, 90.0, 90.0]}, "gap_eV": {"r²SCAN+rVV10": 3.94, "r²SCAN": 3.98, "PBEsol": 3.47, "LDA": 3.45, "HSE06": 5.0}, "lowest_sites_found": [{"what": "anion vacancy", "bonded_sites": ["Hf", "La", "Zr"], "nearest_dopant_A": 2.0}]}, "monoclinic (P2₁/c)": {"search": "PET-MAD relaxed 18 starts, of which 18 kept this phase, and r²SCAN+rVV10 refined 2.", "r²SCAN+rVV10": {"a_b_c_A": [5.281, 5.066, 5.274], "angles_deg": [98.1, 90.1, 90.0], "volume_per_cation_site_A3": 34.92, "by_element": {"La": {"coordination": 6.1, "bond_A": 2.362, "bader_charge_e": 2.13}, "Hf": {"coordination": 6.6, "bond_A": 2.128, "bader_charge_e": 2.72}, "Zr": {"coordination": 6.6, "bond_A": 2.139, "bader_charge_e": 2.67}, "O": {"coordination": 3.3, "bond_A": 2.139, "bader_charge_e": -1.35}}, "mean_stress_in_the_plane_GPa": -0.8}, "r²SCAN": {"a_b_c_A": [5.298, 5.078, 5.31], "angles_deg": [98.3, 90.1, 90.0]}, "PBEsol": {"a_b_c_A": [5.271, 5.06, 5.289], "angles_deg": [98.5, 90.1, 90.0]}, "LDA": {"a_b_c_A": [5.225, 5.022, 5.233], "angles_deg": [98.4, 90.1, 90.0]}, "gap_eV": {"r²SCAN+rVV10": 4.01, "r²SCAN": 4.05, "PBEsol": 3.53, "LDA": 3.49, "HSE06": 5.07}, "last_filled_and_first_empty_levels'_shifts_from_the_polar_phase_eV": {"HSE06": [-0.03, 0.03]}, "lowest_sites_found": [{"what": "anion vacancy", "bonded_sites": ["Hf", "La", "Zr"], "nearest_dopant_A": 2.1}]}, "antipolar orthorhombic (Pbca)": {"search": "PET-MAD relaxed 18 starts, of which 18 kept this phase, and r²SCAN+rVV10 refined 2.", "r²SCAN+rVV10": {"a_b_c_A": [5.281, 5.066, 5.097], "angles_deg": [90.4, 90.2, 90.0], "volume_per_cation_site_A3": 34.09, "by_element": {"La": {"coordination": 6.6, "bond_A": 2.393, "bader_charge_e": 2.14}, "Hf": {"coordination": 6.8, "bond_A": 2.137, "bader_charge_e": 2.73}, "Zr": {"coordination": 6.6, "bond_A": 2.149, "bader_charge_e": 2.68}, "O": {"coordination": 3.4, "bond_A": 2.147, "bader_charge_e": -1.36}}, "mean_stress_in_the_plane_GPa": 1.6}, "r²SCAN": {"a_b_c_A": [5.298, 5.078, 5.111], "angles_deg": [90.3, 90.2, 90.0]}, "PBEsol": {"a_b_c_A": [5.271, 5.06, 5.09], "angles_deg": [90.3, 90.2, 90.0]}, "LDA": {"a_b_c_A": [5.225, 5.022, 5.048], "angles_deg": [90.4, 90.2, 90.0]}, "gap_eV": {"r²SCAN+rVV10": 4.07, "r²SCAN": 4.13, "PBEsol": 3.6, "LDA": 3.56, "HSE06": 5.14}, "last_filled_and_first_empty_levels'_shifts_from_the_polar_phase_eV": {"HSE06": [-0.05, 0.08]}, "lowest_sites_found": [{"what": "anion vacancy", "bonded_sites": ["Hf", "La", "Zr"], "nearest_dopant_A": 2.0}]}, "tetragonal (P4₂/nmc)": {"search": "PET-MAD relaxed 17 starts, of which 15 kept this phase, and r²SCAN+rVV10 refined 2.", "not_found": "In r²SCAN+rVV10 it distorted past our own limits for counting it as that phase. It ended 0.29 Å rms from the pure tetragonal phase, with 1 atom over 0.7 Å from its sites, and 39% of the way to the polar phase. That end lies at +18.3 meV per formula unit from the polar phase."}, "best-oriented polar": {"search": "PET-MAD relaxed 18 starts, of which 18 kept this phase, and r²SCAN+rVV10 refined 2.", "r²SCAN+rVV10": {"a_b_c_A": [5.281, 5.066, 5.109], "angles_deg": [89.7, 90.0, 90.0], "volume_per_cation_site_A3": 34.17, "by_element": {"La": {"coordination": 6.5, "bond_A": 2.393, "bader_charge_e": 2.14}, "Hf": {"coordination": 6.7, "bond_A": 2.133, "bader_charge_e": 2.73}, "Zr": {"coordination": 6.5, "bond_A": 2.141, "bader_charge_e": 2.68}, "O": {"coordination": 3.3, "bond_A": 2.141, "bader_charge_e": -1.36}}, "mean_stress_in_the_plane_GPa": 0.0}, "r²SCAN": {"a_b_c_A": [5.298, 5.078, 5.124], "angles_deg": [89.7, 90.0, 90.0]}, "PBEsol": {"a_b_c_A": [5.271, 5.06, 5.102], "angles_deg": [89.7, 90.0, 90.0]}, "LDA": {"a_b_c_A": [5.225, 5.022, 5.059], "angles_deg": [89.7, 90.0, 90.0]}, "gap_eV": {"r²SCAN+rVV10": 3.94, "r²SCAN": 3.98, "PBEsol": 3.47, "LDA": 3.45, "HSE06": 5.0}, "last_filled_and_first_empty_levels'_shifts_from_the_polar_phase_eV": {"HSE06": [0.0, 0.0]}}, "non-polar orthorhombic (Pbcn)": {"not_found": "It wasn't found without stress, so it wasn't tried as a film."}}, "r²SCAN+rVV10_structure_of_the_polar_phase": {"cell_A": [[10.562, 0.0, 0.0], [0.0, 10.132, 0.0], [0.006, 0.049, 10.218]], "fractional_positions": {"La": "0.0067 0.9999 0.0063; 0.2472 0.4927 0.2488", "Hf": "0.0156 0.0101 0.4996; 0.9798 0.2431 0.7514; 0.0163 0.5107 0.5033; 0.9873 0.7399 0.2525; 0.2641 0.2395 0.5069; 0.2660 0.7438 0.4999; 0.5018 0.2363 0.2597; 0.4849 0.2420 0.7521; 0.5138 0.5112 0.9946; 0.5137 0.5126 0.4962; 0.4853 0.7475 0.2481; 0.7329 0.0092 0.7512; 0.7618 0.2463 0.0007; 0.7666 0.2424 0.5038; 0.7651 0.7370 0.9951", "Zr": "0.9798 0.2478 0.2555; 0.0112 0.5115 0.9998; 0.9822 0.7383 0.7452; 0.2369 0.0149 0.2574; 0.2333 0.0054 0.7435; 0.2609 0.2334 0.9814; 0.2337 0.5093 0.7497; 0.2667 0.7423 0.9970; 0.5153 0.0081 0.0020; 0.5166 0.0069 0.5028; 0.4842 0.7417 0.7480; 0.7404 0.0086 0.2499; 0.7332 0.5149 0.2514; 0.7309 0.5079 0.7464; 0.7660 0.7448 0.4997", "O": "0.1459 0.1632 0.1344; 0.1161 0.1508 0.3791; 0.1300 0.1450 0.6237; 0.1231 0.1542 0.8652; 0.0499 0.4149 0.1828; 0.1743 0.4053 0.4534; 0.0613 0.4143 0.6914; 0.1895 0.4165 0.9530; 0.1260 0.6619 0.1200; 0.1162 0.6473 0.3794; 0.1351 0.6441 0.6235; 0.1154 0.6394 0.8707; 0.0739 0.9148 0.2141; 0.1898 0.9195 0.4442; 0.0637 0.9099 0.6792; 0.1933 0.9041 0.9161; 0.3868 0.1415 0.1266; 0.3721 0.1137 0.3767; 0.3858 0.1098 0.6248; 0.3686 0.1000 0.8721; 0.4157 0.3546 0.4091; 0.3130 0.3360 0.6853; 0.4280 0.3443 0.9255; 0.3926 0.6221 0.1168; 0.3742 0.6211 0.3784; 0.3811 0.6037 0.6236; 0.3669 0.6066 0.8721; 0.3248 0.8579 0.1705; 0.4321 0.8491 0.4239; 0.3201 0.8400 0.6744; 0.4397 0.8410 0.9258; 0.6359 0.1455 0.1289; 0.6217 0.1442 0.3816; 0.6352 0.1458 0.6296; 0.6109 0.1451 0.8792; 0.5374 0.4109 0.1744; 0.6719 0.4049 0.4244; 0.5618 0.4074 0.6723; 0.6760 0.4089 0.9266; 0.6343 0.6435 0.1244; 0.6156 0.6474 0.3739; 0.6303 0.6428 0.6218; 0.6168 0.6456 0.8731; 0.5713 0.9137 0.1812; 0.6835 0.9100 0.4278; 0.5673 0.9103 0.6789; 0.6848 0.9125 0.9310; 0.8748 0.1239 0.1361; 0.8665 0.1076 0.3814; 0.8840 0.1065 0.6259; 0.8532 0.1190 0.8691; 0.8023 0.3494 0.1780; 0.9252 0.3467 0.4323; 0.8146 0.3418 0.6779; 0.9331 0.3387 0.9332; 0.8804 0.6116 0.1236; 0.8660 0.6083 0.3730; 0.8809 0.6054 0.6225; 0.8612 0.5944 0.8728; 0.8280 0.8504 0.1668; 0.9330 0.8413 0.4317; 0.8131 0.8420 0.6770; 0.9245 0.8198 0.9158"}}, "run_times": ["one phase's search with PET-MAD, and its r²SCAN+rVV10 relaxations in our DFT code, 10 runs (95 atoms): 592 to 3,458 s each on 4 vCPUs (AMD EPYC).", "tighter r²SCAN+rVV10 relaxations of the phases in our DFT code, 5 runs (95 atoms): 86 to 269 s each on 8 vCPUs (Intel Xeon).", "one phase's r²SCAN+rVV10 relaxations in our DFT code as a clamped film, with starts and steps from PET-MAD, 5 runs (95 atoms): 154 to 742 s each on 8 vCPUs (AMD EPYC, Intel Xeon).", "r²SCAN+rVV10 single points in our DFT code, with a search for lower electronic states and Bader charges (95 atoms): 2,166 s on 8 vCPUs (Intel Xeon).", "the phases, bands and saddle relaxed again in r²SCAN, in our DFT code, with steps from PET-MAD (95 atoms): 5,074 s on 8 vCPUs (Intel Xeon).", "tighter r²SCAN relaxations of the phases in our DFT code (95 atoms): 412 s on 8 vCPUs (AMD EPYC).", "r²SCAN single points in our DFT code, with a search for lower electronic states (95 atoms): 628 s on 8 vCPUs (AMD EPYC).", "the phases, bands and saddle relaxed again in PBEsol, in our DFT code, with steps from PET-MAD (95 atoms): 3,042 s on 8 vCPUs (Intel Xeon).", "tighter PBEsol relaxations of the phases in our DFT code (95 atoms): 317 s on 8 vCPUs (Intel Xeon).", "PBEsol single points in our DFT code, with a search for lower electronic states (95 atoms): 155 s on 8 vCPUs (AMD EPYC).", "the phases, bands and saddle relaxed again in LDA, in our DFT code, with steps from PET-MAD (95 atoms): 1,854 s on 8 vCPUs (Intel Xeon).", "tighter LDA relaxations of the phases in our DFT code (95 atoms): 259 s on 8 vCPUs (Intel Xeon).", "LDA single points in our DFT code, with a search for lower electronic states (95 atoms): 265 s on 8 vCPUs (Intel Xeon).", "HSE06 single points in our DFT code, with a search for lower electronic states (95 atoms): 6,280 s on 16 vCPUs (Intel Xeon)."]}